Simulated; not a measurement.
{"formula": "Ca2CrZrO6", "space_group": "P2_1/c", "property": "infrared spectrum", "method": {"name": "r²SCAN+U (U = 1 eV on Cr), from the harmonic vibrations at Γ and the Born charges, with those charges from Berry phases, and with the electronic permittivity in HSE06", "program": "dft", "known_error": "In our tests of r²SCAN on 200 measured infrared and Raman lines of 41 crystals, half of the frequencies were within 1.6% and nine in ten within 7%, soft ones worst, but no intensity was compared with a measurement; none of those tests was on a magnet."}, "notes": ["In our tests HSE06's electronic permittivity was 5% below the measured one in MnO, and 7 to 25% below PBEsol+U's in four oxides.", "By symmetry, the optical modes are 12Ag + 12Bg, seen in Raman spectra alone; and 17Au + 16Bu, seen in infrared spectra alone.", "Only a few kinds of bond are examined in naming a mode's motion, so it may also stretch others.", "The lines are at their harmonic, transverse frequencies. Stability away from Γ wasn't calculated. Intensities are areas, averaged over directions and for a mole of the formula as it's written. A relative one has the largest as 100, and is null where symmetry forbids the line. Brackets give the direction of the field that is absorbed. Only the main shares of the kinetic energy are given.", "The remaining notes are on the crystal's structure and ground state.", "r²SCAN+U can choose the wrong magnetic order, or give one to a crystal that really has none."], "caution": "Some of these results are doubtful; see the notes after them.", "structure": {"cell": {"a": 5.437, "b": 5.587, "c": 9.401, "beta": 124.96}, "sites": [["Ca", "4e", 0.2365, 0.0479, 0.7489], ["Cr", "2a", 0, 0, 0], ["Zr", "2d", 0.5, 0, 0.5], ["O", "4e", 0.1503, 0.2136, 0.451], ["O", "4e", 0.2357, 0.6966, 0.4553], ["O", "4e", 0.3252, 0.0259, 0.2371]], "relaxed_in": "r²SCAN+U (U = 1 eV on Cr)", "starting_structure": "a calculated one from the Alexandria database"}, "values": {"infrared_active_lines": 33, "strongest_line_cm-1": 235, "its_intensity_km_per_mol": 2192, "total_intensity_km_per_mol": 15089, "highest_polar_longitudinal_frequency_cm-1": 784, "lines": [{"frequency_cm-1": 110, "symmetry": "Au (∥ b)", "relative_intensity": 5, "raman_active": false, "kinetic_energy": "Zr 44%, O 21%, Ca 19%"}, {"frequency_cm-1": 118, "symmetry": "Bu (⊥ b)", "relative_intensity": 13, "raman_active": false, "kinetic_energy": "Zr 61%, O 17%"}, {"frequency_cm-1": 139, "symmetry": "Au (∥ b)", "relative_intensity": 6, "raman_active": false, "kinetic_energy": "Zr 54%, Cr 28%"}, {"frequency_cm-1": 154, "symmetry": "Au (∥ b)", "relative_intensity": 0, "raman_active": false, "kinetic_energy": "Ca 68%, Zr 19%"}, {"frequency_cm-1": 154, "symmetry": "Ag", "relative_intensity": null, "raman_active": true, "kinetic_energy": "O 70%, Ca 30%"}, {"frequency_cm-1": 156, "symmetry": "Bu (⊥ b)", "relative_intensity": 10, "raman_active": false, "kinetic_energy": "Ca 56%, O 19%, Cr 18%"}, {"frequency_cm-1": 173, "symmetry": "Ag", "relative_intensity": null, "raman_active": true, "kinetic_energy": "Ca 86%"}, {"frequency_cm-1": 174, "symmetry": "Au (∥ b)", "relative_intensity": 13, "raman_active": false, "kinetic_energy": "Ca 63%, Cr 21%"}, {"frequency_cm-1": 174, "symmetry": "Bu (⊥ b)", "relative_intensity": 33, "raman_active": false, "kinetic_energy": "Ca 58%, O 28%"}, {"frequency_cm-1": 187, "symmetry": "Bg", "relative_intensity": null, "raman_active": true, "kinetic_energy": "Ca 84%, O 16%"}, {"frequency_cm-1": 192, "symmetry": "Bg", "relative_intensity": null, "raman_active": true, "kinetic_energy": "O 86%"}, {"frequency_cm-1": 194, "symmetry": "Ag", "relative_intensity": null, "raman_active": true, "kinetic_energy": "Ca 88%"}, {"frequency_cm-1": 209, "symmetry": "Bg", "relative_intensity": null, "raman_active": true, "kinetic_energy": "O 84%, Ca 16%"}, {"frequency_cm-1": 210, "symmetry": "Bu (⊥ b)", "relative_intensity": 20, "raman_active": false, "kinetic_energy": "Ca 55%, O 26%, Zr 15%"}, {"frequency_cm-1": 217, "symmetry": "Au (∥ b)", "relative_intensity": 0, "raman_active": false, "kinetic_energy": "Ca 53%, Zr 26%"}, {"frequency_cm-1": 223, "symmetry": "Bg", "relative_intensity": null, "raman_active": true, "kinetic_energy": "Ca 72%, O 28%"}, {"frequency_cm-1": 229, "symmetry": "Au (∥ b)", "relative_intensity": 40, "raman_active": false, "kinetic_energy": "O 68%, Zr 18%"}, {"frequency_cm-1": 231, "symmetry": "Bg", "relative_intensity": null, "raman_active": true, "kinetic_energy": "Ca 90%"}, {"frequency_cm-1": 235, "symmetry": "Bu (⊥ b)", "relative_intensity": 100, "raman_active": false, "kinetic_energy": "O 42%, Zr 33%, Cr 19%"}, {"frequency_cm-1": 250, "symmetry": "Bu (⊥ b)", "relative_intensity": 89, "raman_active": false, "kinetic_energy": "O 54%, Zr 28%"}, {"frequency_cm-1": 252, "symmetry": "Ag", "relative_intensity": null, "raman_active": true, "kinetic_energy": "Ca 72%, O 28%"}, {"frequency_cm-1": 254, "symmetry": "Au (∥ b)", "relative_intensity": 19, "raman_active": false, "kinetic_energy": "O 60%"}, {"frequency_cm-1": 267, "symmetry": "Au (∥ b)", "relative_intensity": 7, "raman_active": false, "kinetic_energy": "O 64%, Zr 17%"}, {"frequency_cm-1": 281, "symmetry": "Ag", "relative_intensity": null, "raman_active": true, "kinetic_energy": "O 90%"}, {"frequency_cm-1": 289, "symmetry": "Bu (⊥ b)", "relative_intensity": 1, "raman_active": false, "kinetic_energy": "O 51%, Ca 27%, Zr 19%"}, {"frequency_cm-1": 301, "symmetry": "Au (∥ b)", "relative_intensity": 6, "raman_active": false, "kinetic_energy": "O 79%"}, {"frequency_cm-1": 313, "symmetry": "Bu (⊥ b)", "relative_intensity": 0, "raman_active": false, "kinetic_energy": "O 69%"}, {"frequency_cm-1": 316, "symmetry": "Ag", "relative_intensity": null, "raman_active": true, "kinetic_energy": "O 91%"}, {"frequency_cm-1": 326, "symmetry": "Bu (⊥ b)", "relative_intensity": 6, "raman_active": false, "kinetic_energy": "O 64%, Cr 17%"}, {"frequency_cm-1": 328, "symmetry": "Au (∥ b)", "relative_intensity": 3, "raman_active": false, "kinetic_energy": "O 51%, Ca 22%, Zr 19%"}, {"frequency_cm-1": 333, "symmetry": "Bg", "relative_intensity": null, "raman_active": true, "kinetic_energy": "O 85%, Ca 15%"}, {"frequency_cm-1": 354, "symmetry": "Au (∥ b)", "relative_intensity": 34, "raman_active": false, "kinetic_energy": "O 81%"}, {"frequency_cm-1": 359, "symmetry": "Ag", "relative_intensity": null, "raman_active": true, "kinetic_energy": "O 96%"}, {"frequency_cm-1": 366, "symmetry": "Bg", "relative_intensity": null, "raman_active": true, "kinetic_energy": "O 95%"}, {"frequency_cm-1": 387, "symmetry": "Bu (⊥ b)", "relative_intensity": 8, "raman_active": false, "kinetic_energy": "O 71%, Cr 21%"}, {"frequency_cm-1": 388, "symmetry": "Au (∥ b)", "relative_intensity": 30, "raman_active": false, "kinetic_energy": "Cr 65%, O 17%", "motion": "stretches Cr–O"}, {"frequency_cm-1": 394, "symmetry": "Bu (⊥ b)", "relative_intensity": 41, "raman_active": false, "kinetic_energy": "Cr 46%, O 41%"}, {"frequency_cm-1": 400, "symmetry": "Bu (⊥ b)", "relative_intensity": 43, "raman_active": false, "kinetic_energy": "Cr 58%, O 28%", "motion": "stretches Cr–O"}, {"frequency_cm-1": 438, "symmetry": "Ag", "relative_intensity": null, "raman_active": true, "kinetic_energy": "O 100%"}, {"frequency_cm-1": 452, "symmetry": "Bu (⊥ b)", "relative_intensity": 1, "raman_active": false, "kinetic_energy": "Cr 43%, O 38%"}, {"frequency_cm-1": 452, "symmetry": "Bg", "relative_intensity": null, "raman_active": true, "kinetic_energy": "O 99%"}, {"frequency_cm-1": 454, "symmetry": "Au (∥ b)", "relative_intensity": 0, "raman_active": false, "kinetic_energy": "O 41%, Cr 40%", "motion": "stretches Cr–O"}, {"frequency_cm-1": 459, "symmetry": "Ag", "relative_intensity": null, "raman_active": true, "kinetic_energy": "O 100%"}, {"frequency_cm-1": 473, "symmetry": "Bg", "relative_intensity": null, "raman_active": true, "kinetic_energy": "O 100%"}, {"frequency_cm-1": 480, "symmetry": "Au (∥ b)", "relative_intensity": 0, "raman_active": false, "kinetic_energy": "O 96%", "motion": "stretches Cr–O"}, {"frequency_cm-1": 490, "symmetry": "Bu (⊥ b)", "relative_intensity": 0, "raman_active": false, "kinetic_energy": "O 97%"}, {"frequency_cm-1": 509, "symmetry": "Au (∥ b)", "relative_intensity": 16, "raman_active": false, "kinetic_energy": "O 96%"}, {"frequency_cm-1": 520, "symmetry": "Au (∥ b)", "relative_intensity": 23, "raman_active": false, "kinetic_energy": "O 87%", "motion": "stretches Cr–O"}, {"frequency_cm-1": 525, "symmetry": "Ag", "relative_intensity": null, "raman_active": true, "kinetic_energy": "O 100%", "motion": "stretches Cr–O"}, {"frequency_cm-1": 526, "symmetry": "Bu (⊥ b)", "relative_intensity": 60, "raman_active": false, "kinetic_energy": "O 99%", "motion": "stretches Cr–O"}, {"frequency_cm-1": 532, "symmetry": "Au (∥ b)", "relative_intensity": 9, "raman_active": false, "kinetic_energy": "O 69%, Cr 22%"}, {"frequency_cm-1": 542, "symmetry": "Bu (⊥ b)", "relative_intensity": 47, "raman_active": false, "kinetic_energy": "O 96%"}, {"frequency_cm-1": 567, "symmetry": "Bg", "relative_intensity": null, "raman_active": true, "kinetic_energy": "O 99%", "motion": "stretches Cr–O"}, {"frequency_cm-1": 591, "symmetry": "Ag", "relative_intensity": null, "raman_active": true, "kinetic_energy": "O 100%", "motion": "stretches Cr–O"}, {"frequency_cm-1": 707, "symmetry": "Bg", "relative_intensity": null, "raman_active": true, "kinetic_energy": "O 99%", "motion": "stretches Cr–O"}, {"frequency_cm-1": 746, "symmetry": "Bg", "relative_intensity": null, "raman_active": true, "kinetic_energy": "O 99%", "motion": "stretches Cr–O"}, {"frequency_cm-1": 784, "symmetry": "Ag", "relative_intensity": null, "raman_active": true, "kinetic_energy": "O 100%", "motion": "stretches Cr–O"}]}, "ground_state": {"method": "r²SCAN+U", "program": "dft", "energy_above_hull_meV_per_atom": 43, "magnetic_order": "ferromagnetic"}, "notes_on_the_results": {"notes": ["The second strongest line, at 250 cm⁻¹, is 89% as strong as the strongest, so a small error could make them change places.", "The Born charges, as means over directions and each element's atoms, are 2.41 for Ca, 5.64 for Cr, 6.44 for Zr and −2.82 for O. A line's dipole needn't follow from the mean Born charges, since their principal values run from 4.30 to 6.43 for Cr and from −5.11 to −1.64 for O.", "The remaining notes are on the crystal's structure and ground state.", "In our tests on oxides of tetravalent or pentavalent Cr, so narrow a gap in r²SCAN with a U was typically a quarter of HSE06's. So it may be several times too narrow, though the only one that we could set against measurement was too wide."]}, "run_times": {"this_property": ["r²SCAN+U finite-difference Γ-point phonons with their ground state (20 atoms, 96 k-points, spin-polarised): 13 min on 16 vCPUs (Intel Xeon).", "r²SCAN+U single point with Berry-phase polarisation, 31 runs (20 atoms, 245 k-points, spin-polarised): 33 s to 3.9 min each on 16 vCPUs, summing to 50 min.", "HSE06 single point (20 atoms, 36 k-points, spin-polarised): 7.7 min on 16 vCPUs (Intel Xeon).", "HSE06 DFPT permittivity and Born charges with their ground state (20 atoms, 36 k-points, further k-points of its own for the field's response, spin-polarised): 13 min on 32 vCPUs (Intel Xeon).", "Together these used 26 vCPU-hours."]}}